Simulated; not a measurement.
{"formula": "Li3IO4", "space_group": "Pmn2_1", "property": "spin–orbit splittings at the band edges", "method": {"name": "r²SCAN with spin–orbit coupling", "program": "dft", "known_error": "In our tests on 11 semiconductors with no atom heavier than tellurium, r²SCAN's split-off energies were typically 5% under the measured ones (in Carrier and Wei, arXiv:cond-mat/0403409), while its gaps are usually too narrow, and its spin splittings have had only one test against measurement (Sakano et al., arXiv:1205.3005)."}, "notes": ["The bands, and so the gap, were made self-consistent with spin–orbit coupling, with no atom moved.", "Coordinates of k are in the reciprocal axes of the conventional cell.", "The remaining notes are on the crystal's structure and ground state.", "The gap in r²SCAN is typically 20 to 30% too narrow, by our tests."], "structure": {"cell": {"a": 6.409, "b": 5.624, "c": 5.486}, "sites": [["Li", "2a", 0, 0.1991, 0], ["Li", "4b", 0.2414, 0.3442, 0.4954], ["I", "2a", 0, 0.8411, 0.3909], ["O", "2a", 0, 0.1822, 0.3573], ["O", "2a", 0, 0.8446, 0.0481], ["O", "4b", 0.2469, 0.3376, 0.8564]], "relaxed_in": "r²SCAN", "starting_structure": "a calculated one from the Alexandria database"}, "values": {"r²SCAN_gap_without_the_coupling_eV": 3.85, "r²SCAN_gap_with_the_coupling_eV": 3.75, "valence_top_at": "near k = (0.42, 0.5, 0)", "conduction_bottom_at": "near k = (0.5, 0, 0.48)", "valence_spin_splitting_meV": 5, "conduction_spin_splitting_meV": 13, "conduction_spin_splitting_coefficient_α_eV_Å": 0.28}, "ground_state": {"method": "r²SCAN", "program": "dft", "energy_above_hull_meV_per_atom": 121, "magnetic_order": "none"}, "notes_on_the_results": {"notes": ["Without the coupling, neither edge is a threefold level that lies clear of the other bands, so no split-off energy is given.", "Spins at the valence edge: the band's two branches lie 4.7 meV apart. The edge lies 0.082 Å⁻¹ from the zone-boundary point k = (0.5, 0.5, 0), where time reversal makes them meet, and 9.8 meV higher than the band there. That is more than the splitting, so the edge has been moved by something else, and no linear coefficient describes it.", "Spins at the conduction edge: the band's two branches lie 13 meV apart. The edge lies 0.024 Å⁻¹ from the zone-boundary point k = (0.5, 0, 0.5), where time reversal makes them meet, and 4.1 meV lower than the band there. Near that point they part by 2αk, with a linear coefficient α of 0.28 eV Å along [0 0 1] and next to nothing across it. The two branches carry next to no spin."]}, "run_times": {"this_property": ["r²SCAN+SOC single point with band energies (16 atoms, 48 k-points, with a search for the band edges over many further k-points): 66 s on 16 vCPUs (Intel Xeon)."]}}